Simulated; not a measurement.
{"formula": "C4H6FN3Zn", "space_group": "I-42d", "property": "lattice thermal conductivity", "of": {"temperature_K": 600}, "method": {"name": "the phonons' Boltzmann equation with three-phonon, four-phonon and isotope scattering, and wave-like tunnelling between branches, on forces from r²SCAN+rVV10", "program": "The DFT code, phono3py 4.13 and FourPhonon 1.3, with our own scripts for the force constants", "known_error": "In our tests near 300 K, some in PBEsol, crystals that were too anharmonic for this method or had imaginary modes came out at 0.3 to 4 times the measured value."}, "notes": ["An element's sites are numbered in the order in which the structure lists them.", "Wavevectors q are in the reciprocal axes of the conventional cell. After ≡ comes the shortest equivalent one.", "The remaining notes are on the crystal's structure and ground state.", "The gap in r²SCAN+rVV10 is typically 20 to 30% too narrow, by our tests."], "caution": "Some of these results are doubtful; see the notes after them.", "values": {"conductivity_W_per_m_K": null}, "structure": {"cell": {"a": 13.33, "c": 6.452}, "sites": [["Zn", "8d", 0.1924, 0.25, 0.125], ["C", "16e", 0.0103, 0.1543, 0.7933], ["C", "16e", 0.0215, 0.7113, 0.2704], ["N", "8d", 0.0411, 0.25, 0.125], ["N", "16e", 0.1165, 0.7259, 0.2186], ["H", "16e", 0.0265, 0.0764, 0.8344], ["H", "16e", 0.0493, 0.6559, 0.5722], ["H", "16e", 0.0789, 0.1849, 0.7275], ["F", "8d", 0.6849, 0.25, 0.125]], "relaxed_in": "r²SCAN+rVV10", "starting_structure": "a measured one from the Crystallography Open Database"}, "ground_state": {"method": "r²SCAN+rVV10", "program": "dft", "energy_above_hull_meV_per_atom": 111, "magnetic_order": "none"}, "notes_on_the_results": {"notes": ["The conductivity isn't settled, since the calculation gives its phonons a mean width of 59.3% of their frequencies, counting none as over 100%, which is too wide for the method, whose limit is 8%. That width may be the method's error, since the crystal has stiff bonds, with phonons up to 3145 cm⁻¹, and where such bonds swing, as in a molecular ion, this method can overstate four-phonon scattering. Without four-phonon scattering, whose calculated rates are unsure once they are so high, the mean width would be 6.1%. The fitted force constants give no imaginary phonon.", "The solution itself came to 2.78 W/(m K), as a mean over directions. That and the figures below may be far off, and count as no values. In our tests, crystals that were too anharmonic mostly came out at 0.4 to 0.9 times their measured conductivities, but CuI at 4 times. The force constants were fitted to the forces in 36 randomly displaced supercells, with Born charges found by perturbation theory with r²SCAN.", "By direction, the solution came to 3.09 W/(m K) in the plane of a and b, and 2.16 along c.", "The heat capacity is 2.79 MJ/(m³ K). In displacements as large as classical thermal motion's, the cubic forces are 17% of the harmonic ones. The strongest bonds set that figure, which says little of a loosely held atom. Over all the modes, most of which carry little heat, the phonons' widths are on average 59.3% of their frequencies, and would be 6.1% without four-phonon scattering. Four-phonon collisions make 69% of the scattering of those that carry the heat.", "Half of the heat is carried by phonons below 51 cm⁻¹, and nine tenths below 110, in a spectrum that reaches 3145 and whose widest gap runs from 1539 to 3029. Half is carried by free paths of over 0.58 nm, in modes that hold 0.67% of the heat capacity. Half is carried by phonons that are faster than 2.2 km/s, and half by those that live longer than 0.28 ps. These medians follow whichever modes still carry the heat, so more scattering can raise them.", "By frequency, 36% of the heat is carried below 40 cm⁻¹, and from there, in steps of 20 cm⁻¹, the shares are 31, 17, 2, 4, 2 and 1%, with 5% above 160. By branch, counted from the lowest at each wavevector, the first 6 carry 25, 11, 11, 5, 9 and 2%, and the other 174 together 37%.", "These are the 8 modes with the largest shares of the heat on this mesh of 90 wavevectors, each with its number of equivalent wavevectors, its frequency, speed and lifetime, and their joint share: branch 1 at q = (1/3, 0, 1/5), ×8, 26 cm⁻¹, 2.2 km/s, 0.94 ps, 10.6%; branch 7 at q = (2/3, 0, 0), ×4, 61 cm⁻¹, 5.3 km/s, 0.38 ps, 8.1%; branch 1 at q = (1/3, 1/3, 1/5), ×8, 34 cm⁻¹, 2.1 km/s, 0.71 ps, 6.3%; branch 3 at q = (1/3, 0, 0), ×4, 20 cm⁻¹, 1.8 km/s, 1.3 ps, 5.0%; branch 2 at q = (0, 0, 1/5), ×2, 24 cm⁻¹, 2.2 km/s, 1.0 ps, 3.7%; branch 1 at q = (0, 0, 1/5), ×2, 24 cm⁻¹, 2.2 km/s, 1.0 ps, 3.7%; branch 7 at q = (1/3, 0, 0), ×4, 52 cm⁻¹, 5.4 km/s, 0.10 ps, 3.6%; branch 7 at q = (1/3, 0, 1/5), ×8, 65 cm⁻¹, 3.1 km/s, 0.13 ps, 2.9%. The modes nearest Γ also stand for the longer waves that the mesh misses, so their shares, and those of the lowest frequencies, depend on the mesh. The four-phonon rates are sampled at random, so the lifetime and share of a mode that is scattered mostly that way can be far off.", "It would be 9% higher without four-phonon scattering, the same with one isotope of each element, and the same by relaxation times. Tunnelling between modes gives 98% of it, or 2.7 W/(m K), which is left out of the shares of the heat above. In grains of 100 nm, whose walls scatter every phonon, it is 2.78 W/(m K), or 100% as much. That includes 2.7 W/(m K) of tunnelling, which was calculated again with the walls' scattering added to the modes' widths. Of the heat in those grains, tunnelling aside, half is carried below 52 cm⁻¹ and nine tenths below 110, and the lowest three branches carry 47%. With tunnelling, the conductivity within such a grain is 3.09 W/(m K) along a, 3.09 along b and 2.16 along c. Tunnelling isn't calculated again for the mean values without four-phonon scattering and with one isotope of each element, but is held at 2.7 W/(m K).", "By the fitted force constants, the lowest optical mode at Γ is 9 cm⁻¹, with 58% of its kinetic energy on F, 19% on Zn and 13% on N (12% on N2); and the lowest mode of the waves that double the cell, at the zone-boundary point q = (0, 0, 1) ≡ (1, 0, 0), is 23 cm⁻¹, with 39% of its kinetic energy on F, 26% on Zn, 16% on C and 16% on N (13% on N2). Under 40 cm⁻¹ the fit can be off by tens of cm⁻¹, and can hide a weak instability. A mode can be low because its atoms are heavy, so these shares needn't show which atom is held most loosely.", "At 600 K its phonons are strongly damped. Heat then also shifts their frequencies, which is left out, and can change the value by a third or more. The widths and the four-phonon share may be too high, and the conductivity too low, since the crystal has stiff bonds, with phonons up to 3145 cm⁻¹, and where such bonds swing, as in a molecular ion, this method can overstate four-phonon scattering. Hydrogen's zero-point motion is large, and its effect on the force constants is left out. In our test, r²SCAN gave LiH 1.5 times its measured conductivity, and NaH 3 times a pressed pellet's.", "In its harmonic spectrum, by frozen waves, a mode at Γ or on the zone's boundary is too soft, beside the calculation's noise, to be sure of its frequency or that it's real."]}, "run_times": {"this_property": ["Drawing of randomly displaced supercells: 9 s on 4 vCPUs (Intel Xeon).", "r²SCAN+rVV10 single point, 40 runs: from 9 s (180 atoms, 1 k-point) to 38 s (300 atoms, 4 k-points) on 16 vCPUs (AMD EPYC), summing to 13 min.", "r²SCAN DFPT permittivity and Born charges with their ground state (60 atoms, 24 k-points, further k-points of its own for the field's response): 24 s on 16 vCPUs (AMD EPYC).", "phono3py and FourPhonon, phonon Boltzmann transport with three-phonon scattering and randomly sampled four-phonon processes, after a fit of force constants to given forces (60 atoms, 90 three-phonon q-points): 14 min on 16 vCPUs (AMD EPYC).", "Together these used 7.2 vCPU-hours."]}}